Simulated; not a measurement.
{"series": "Core levels after adsorption of CO2 on the metals, nitrides and oxides that meet in selective deposition", "what_changes": "the surface", "about": "These values are gathered from the members' own records, and the series may have further members that aren't given here. A pair of members is compared in the methods that have both. The methods disagree on it if two put it in opposite orders, each by more than any stated margin, and it's otherwise too close to tell if one is within that margin. Signs are counted likewise. A percentage is null where the mean size is within the margin. Agreement between methods doesn't show that they're right.", "quantities": [{"quantity": "O 1s binding energy from the Fermi level, in eV", "methods_and_checks": ["Plane-wave PAW DFT in VASP 6.6.1, as the difference of total energies with and without a core hole, corrected on a surface for the hole's periodic images. Each functional takes the same structure, which r²SCAN+rVV10 in our DFT code relaxed, mostly from a learned potential's proposal. Each element's binding energies are tied to one measured line, so the functionals' agreement on their size shows little, and it's their changes between members that test them. The runs have a frozen core, and on our test molecules r²SCAN's 2p shifts of Al, Si, P and S were on average 6 to 7% larger than all-electron PySCF's, by up to 0.6 eV, and some metals' were off by as large a share or more. A small shift whose initial- and final-state parts nearly cancel can be off by a larger one. A member with unlike atoms of an element gives the sort that its note names. Unless the quantity names an element, that atom can be of another element from one member to the next, as the one that binds comes first. Outside metals each face has its own zero, its vacuum level, so a change of binding energy between faces includes that of their potentials, and spectra wouldn't show it as it stands. Members can differ in their site and coverage, and their own records have the known errors."], "members": [{"member": "bare Ru(0001)", "note": "1s of O in CO2, bonded to C, and to Ru of the surface", "r²SCAN": 530.23, "RPBE": 530.3, "PBEsol": 530.44}, {"member": "Ru(0001), with a quarter layer of O in hcp hollows (2×2)", "note": "1s of O in CO2, bonded to C, and to Ru of the surface", "r²SCAN": 534.37, "RPBE": 534.15, "PBEsol": 534.16}, {"member": "bare Mo(110)", "note": "1s of O in CO2, bonded to C, and to 2 Mo of the surface", "r²SCAN": 531.0, "RPBE": 531.05, "PBEsol": 531.23}, {"member": "Mo(110), with half a layer of O in threefold hollows (2×1)", "note": "1s of O in CO2, bonded to C, and to 2 Mo of the surface", "r²SCAN": 531.12, "RPBE": 531.17, "PBEsol": 531.36}, {"member": "bare W(110)", "note": "1s of O in CO2, bonded to C, and to 2 W of the surface; its sort is unchecked against measurements", "r²SCAN": 531.29, "RPBE": 531.35, "PBEsol": 531.53}, {"member": "bare TiN(100)", "note": "1s of O in CO2, bonded to C, and to Ti of the surface; its sort is unchecked against measurements", "r²SCAN": 531.47, "RPBE": 531.36, "PBEsol": 531.45}], "agreement": {"margin": 0.1, "all methods": {"on_each_member's_sign": {"agree": 6, "disagree": 0}, "on_each_pair's_order": {"agree": 13, "disagree": 0, "too_close_to_tell": 2}}, "RPBE against r²SCAN": {"on_each_member's_sign": {"agree": 6, "disagree": 0}, "on_each_pair's_order": {"agree": 14, "disagree": 0, "too_close_to_tell": 1}, "mean_difference": -0.0167, "mean_absolute_difference_as_percent_of_the_mean_size": 0.0, "mean_absolute_difference_in_changes_between_members_as_percent_of_their_mean_size": 8.8}, "PBEsol against r²SCAN": {"on_each_member's_sign": {"agree": 6, "disagree": 0}, "on_each_pair's_order": {"agree": 13, "disagree": 0, "too_close_to_tell": 2}, "mean_difference": 0.115, "mean_absolute_difference_as_percent_of_the_mean_size": 0.0, "mean_absolute_difference_in_changes_between_members_as_percent_of_their_mean_size": 13.7}}}, {"quantity": "shift from free CO2's O bonded to C, in eV", "methods_and_checks": ["Plane-wave PAW DFT in VASP 6.6.1, as the difference of total energies with and without a core hole, corrected on a surface for the hole's periodic images. Each functional takes the same structure, which r²SCAN+rVV10 in our DFT code relaxed, mostly from a learned potential's proposal. Each element's binding energies are tied to one measured line, so the functionals' agreement on their size shows little, and it's their changes between members that test them. The runs have a frozen core, and on our test molecules r²SCAN's 2p shifts of Al, Si, P and S were on average 6 to 7% larger than all-electron PySCF's, by up to 0.6 eV, and some metals' were off by as large a share or more. A small shift whose initial- and final-state parts nearly cancel can be off by a larger one. A member with unlike atoms of an element gives the sort that its note names. Unless the quantity names an element, that atom can be of another element from one member to the next, as the one that binds comes first. Outside metals each face has its own zero, its vacuum level, so a change of binding energy between faces includes that of their potentials, and spectra wouldn't show it as it stands. Members can differ in their site and coverage, and their own records have the known errors."], "members": [{"member": "bare Ru(0001)", "note": "1s of O in CO2, bonded to C, and to Ru of the surface; counted from free CO2's O bonded to C", "r²SCAN": -6.16, "RPBE": -6.09, "PBEsol": -5.81}, {"member": "Ru(0001), with a quarter layer of O in hcp hollows (2×2)", "note": "1s of O in CO2, bonded to C, and to Ru of the surface; counted from free CO2's O bonded to C", "r²SCAN": -1.87, "RPBE": -2.09, "PBEsol": -1.96}, {"member": "bare Mo(110)", "note": "1s of O in CO2, bonded to C, and to 2 Mo of the surface; counted from free CO2's O bonded to C", "r²SCAN": -5.81, "RPBE": -5.76, "PBEsol": -5.45}, {"member": "Mo(110), with half a layer of O in threefold hollows (2×1)", "note": "1s of O in CO2, bonded to C, and to 2 Mo of the surface; counted from free CO2's O bonded to C", "r²SCAN": -5.23, "RPBE": -5.18, "PBEsol": -4.91}, {"member": "bare W(110)", "note": "1s of O in CO2, bonded to C, and to 2 W of the surface; counted from free CO2's O bonded to C; its sort is unchecked against measurements", "r²SCAN": -5.24, "RPBE": -5.23, "PBEsol": -4.97}, {"member": "bare TiN(100)", "note": "1s of O in CO2, bonded to C, and to Ti of the surface; counted from free CO2's O bonded to C; its sort is unchecked against measurements", "r²SCAN": -7.27, "RPBE": -7.27, "PBEsol": -7.07}, {"member": "hydroxylated monoclinic HfO₂(-111), with 2.3 terminal OH and 2.3 bridging OH per nm²", "note": "1s of O in CO2, bonded to C, and to Hf of the surface; counted from free CO2's O bonded to C; its sort is unchecked against measurements", "r²SCAN": -4.44, "HSE06": -4.42, "PBEsol": -4.42}], "agreement": {"margin": 0.1, "all methods": {"on_each_member's_sign": {"agree": 7, "disagree": 0}, "on_each_pair's_order": {"agree": 20, "disagree": 0, "too_close_to_tell": 1}}, "PBEsol against r²SCAN": {"on_each_member's_sign": {"agree": 7, "disagree": 0}, "on_each_pair's_order": {"agree": 20, "disagree": 0, "too_close_to_tell": 1}, "mean_difference": 0.204, "mean_absolute_difference_as_percent_of_the_mean_size": 4.5, "mean_absolute_difference_in_changes_between_members_as_percent_of_their_mean_size": 10.5}, "RPBE against r²SCAN": {"on_each_member's_sign": {"agree": 6, "disagree": 0}, "on_each_pair's_order": {"agree": 14, "disagree": 0, "too_close_to_tell": 1}, "mean_difference": -0.00667, "mean_absolute_difference_as_percent_of_the_mean_size": 1.3, "mean_absolute_difference_in_changes_between_members_as_percent_of_their_mean_size": 5.4}}}, {"quantity": "C 1s binding energy from the Fermi level, in eV", "methods_and_checks": ["Plane-wave PAW DFT in VASP 6.6.1, as the difference of total energies with and without a core hole, corrected on a surface for the hole's periodic images. Each functional takes the same structure, which r²SCAN+rVV10 in our DFT code relaxed, mostly from a learned potential's proposal. Each element's binding energies are tied to one measured line, so the functionals' agreement on their size shows little, and it's their changes between members that test them. The runs have a frozen core, and on our test molecules r²SCAN's 2p shifts of Al, Si, P and S were on average 6 to 7% larger than all-electron PySCF's, by up to 0.6 eV, and some metals' were off by as large a share or more. A small shift whose initial- and final-state parts nearly cancel can be off by a larger one. A member with unlike atoms of an element gives the sort that its note names. Unless the quantity names an element, that atom can be of another element from one member to the next, as the one that binds comes first. Outside metals each face has its own zero, its vacuum level, so a change of binding energy between faces includes that of their potentials, and spectra wouldn't show it as it stands. Members can differ in their site and coverage, and their own records have the known errors."], "members": [{"member": "bare Ru(0001)", "note": "1s of C in CO2, bonded to 2 O, and to 3 Ru of the surface", "r²SCAN": 286.15, "RPBE": 286.11, "PBEsol": 286.29}, {"member": "Ru(0001), with a quarter layer of O in hcp hollows (2×2)", "note": "1s of C in CO2, bonded to 2 O", "r²SCAN": 289.4, "RPBE": 288.94, "PBEsol": 289.03}, {"member": "bare Mo(110)", "note": "1s of C in CO2, bonded to 2 O, and to 2 Mo of the surface", "r²SCAN": 285.56, "RPBE": 285.55, "PBEsol": 285.74}, {"member": "Mo(110), with half a layer of O in threefold hollows (2×1)", "note": "1s of C in CO2, bonded to 2 O, and to 2 Mo of the surface", "r²SCAN": 286.06, "RPBE": 286.01, "PBEsol": 286.19}, {"member": "bare W(110)", "note": "1s of C in CO2, bonded to 2 O, and to 2 W of the surface; its sort is unchecked against measurements", "r²SCAN": 285.77, "RPBE": 285.75, "PBEsol": 285.94}, {"member": "bare TiN(100)", "note": "1s of C in CO2, bonded to 2 O, and to N of the surface; its sort is unchecked against measurements", "r²SCAN": 288.12, "RPBE": 287.88, "PBEsol": 288.0}], "agreement": {"margin": 0.1, "all methods": {"on_each_member's_sign": {"agree": 6, "disagree": 0}, "on_each_pair's_order": {"agree": 14, "disagree": 0, "too_close_to_tell": 1}}, "RPBE against r²SCAN": {"on_each_member's_sign": {"agree": 6, "disagree": 0}, "on_each_pair's_order": {"agree": 14, "disagree": 0, "too_close_to_tell": 1}, "mean_difference": -0.137, "mean_absolute_difference_as_percent_of_the_mean_size": 0.0, "mean_absolute_difference_in_changes_between_members_as_percent_of_their_mean_size": 11.1}, "PBEsol against r²SCAN": {"on_each_member's_sign": {"agree": 6, "disagree": 0}, "on_each_pair's_order": {"agree": 14, "disagree": 0, "too_close_to_tell": 1}, "mean_difference": 0.0217, "mean_absolute_difference_as_percent_of_the_mean_size": 0.1, "mean_absolute_difference_in_changes_between_members_as_percent_of_their_mean_size": 13.8}}}, {"quantity": "shift from free CO2's C bonded to 2 O, in eV", "methods_and_checks": ["Plane-wave PAW DFT in VASP 6.6.1, as the difference of total energies with and without a core hole, corrected on a surface for the hole's periodic images. Each functional takes the same structure, which r²SCAN+rVV10 in our DFT code relaxed, mostly from a learned potential's proposal. Each element's binding energies are tied to one measured line, so the functionals' agreement on their size shows little, and it's their changes between members that test them. The runs have a frozen core, and on our test molecules r²SCAN's 2p shifts of Al, Si, P and S were on average 6 to 7% larger than all-electron PySCF's, by up to 0.6 eV, and some metals' were off by as large a share or more. A small shift whose initial- and final-state parts nearly cancel can be off by a larger one. A member with unlike atoms of an element gives the sort that its note names. Unless the quantity names an element, that atom can be of another element from one member to the next, as the one that binds comes first. Outside metals each face has its own zero, its vacuum level, so a change of binding energy between faces includes that of their potentials, and spectra wouldn't show it as it stands. Members can differ in their site and coverage, and their own records have the known errors."], "members": [{"member": "bare Ru(0001)", "note": "1s of C in CO2, bonded to 2 O, and to 3 Ru of the surface; counted from free CO2's C bonded to 2 O", "r²SCAN": -6.43, "RPBE": -6.18, "PBEsol": -5.92}, {"member": "Ru(0001), with a quarter layer of O in hcp hollows (2×2)", "note": "1s of C in CO2, bonded to 2 O; counted from free CO2's C bonded to 2 O", "r²SCAN": -3.02, "RPBE": -3.2, "PBEsol": -3.04}, {"member": "bare Mo(110)", "note": "1s of C in CO2, bonded to 2 O, and to 2 Mo of the surface; counted from free CO2's C bonded to 2 O", "r²SCAN": -7.44, "RPBE": -7.17, "PBEsol": -6.9}, {"member": "Mo(110), with half a layer of O in threefold hollows (2×1)", "note": "1s of C in CO2, bonded to 2 O, and to 2 Mo of the surface; counted from free CO2's C bonded to 2 O", "r²SCAN": -6.47, "RPBE": -6.25, "PBEsol": -6.04}, {"member": "bare W(110)", "note": "1s of C in CO2, bonded to 2 O, and to 2 W of the surface; counted from free CO2's C bonded to 2 O; its sort is unchecked against measurements", "r²SCAN": -6.95, "RPBE": -6.73, "PBEsol": -6.52}, {"member": "bare TiN(100)", "note": "1s of C in CO2, bonded to 2 O, and to N of the surface; counted from free CO2's C bonded to 2 O; its sort is unchecked against measurements", "r²SCAN": -6.8, "RPBE": -6.66, "PBEsol": -6.47}, {"member": "hydroxylated monoclinic HfO₂(-111), with 2.3 terminal OH and 2.3 bridging OH per nm²", "note": "1s of C in CO2, bonded to 2 O, and to O and Hf of the surface; counted from free CO2's C bonded to 2 O; its own record has a doubt; its sort is unchecked against measurements. Its energy was slow to settle, probably as electrons drifted into a level that the hole pulls down, so every functional's value may include some or all of that transfer.", "r²SCAN": -2.83, "HSE06": -2.8, "PBEsol": -2.81}], "agreement": {"margin": 0.1, "all methods": {"on_each_member's_sign": {"agree": 7, "disagree": 0}, "on_each_pair's_order": {"agree": 19, "disagree": 0, "too_close_to_tell": 2}}, "PBEsol against r²SCAN": {"on_each_member's_sign": {"agree": 7, "disagree": 0}, "on_each_pair's_order": {"agree": 19, "disagree": 0, "too_close_to_tell": 2}, "mean_difference": 0.32, "mean_absolute_difference_as_percent_of_the_mean_size": 5.7, "mean_absolute_difference_in_changes_between_members_as_percent_of_their_mean_size": 12.5}, "RPBE against r²SCAN": {"on_each_member's_sign": {"agree": 6, "disagree": 0}, "on_each_pair's_order": {"agree": 13, "disagree": 0, "too_close_to_tell": 2}, "mean_difference": 0.153, "mean_absolute_difference_as_percent_of_the_mean_size": 3.4, "mean_absolute_difference_in_changes_between_members_as_percent_of_their_mean_size": 10.8}}}, {"quantity": "shift from the substrate's own line, of a surface atom that the species has changed, in eV", "methods_and_checks": ["Plane-wave PAW DFT in VASP 6.6.1, as the difference of total energies with and without a core hole, corrected on a surface for the hole's periodic images. Each functional takes the same structure, which r²SCAN+rVV10 in our DFT code relaxed, mostly from a learned potential's proposal. Each element's binding energies are tied to one measured line, so the functionals' agreement on their size shows little, and it's their changes between members that test them. The runs have a frozen core, and on our test molecules r²SCAN's 2p shifts of Al, Si, P and S were on average 6 to 7% larger than all-electron PySCF's, by up to 0.6 eV, and some metals' were off by as large a share or more. A small shift whose initial- and final-state parts nearly cancel can be off by a larger one. A member with unlike atoms of an element gives the sort that its note names. Unless the quantity names an element, that atom can be of another element from one member to the next, as the one that binds comes first. Outside metals each face has its own zero, its vacuum level, so a change of binding energy between faces includes that of their potentials, and spectra wouldn't show it as it stands. Members can differ in their site and coverage, and their own records have the known errors."], "members": [{"member": "bare Ru(0001)", "note": "3d5/2 of surface Ru bonded to 9 Ru, and to C of the species", "r²SCAN": -0.28, "RPBE": -0.27, "PBEsol": -0.27}, {"member": "Ru(0001), with a quarter layer of O in hcp hollows (2×2)", "note": "3d5/2 of surface Ru bonded to 9 Ru, and to O of the species", "r²SCAN": -0.41, "RPBE": -0.39, "PBEsol": -0.35}, {"member": "bare Mo(110)", "note": "3d5/2 of surface Mo bonded to 10 Mo, and to C of the species", "r²SCAN": -0.28, "RPBE": -0.29, "PBEsol": -0.3}, {"member": "Mo(110), with half a layer of O in threefold hollows (2×1)", "note": "3d5/2 of surface Mo bonded to O and 10 Mo, and to C of the species", "r²SCAN": 0.0, "RPBE": -0.04, "PBEsol": -0.05}, {"member": "bare W(110)", "note": "4f7/2 of surface W bonded to 10 W, and to O and C of the species; its sort is unchecked against measurements", "r²SCAN": 0.2, "RPBE": 0.18, "PBEsol": 0.19}, {"member": "bare TiN(100)", "note": "2p3/2 of surface Ti bonded to 5 N, and to O of the species; its sort is unchecked against measurements", "r²SCAN": 0.31, "RPBE": 0.26, "PBEsol": 0.25}, {"member": "hydroxylated monoclinic HfO₂(-111), with 2.3 terminal OH and 2.3 bridging OH per nm²", "note": "4f7/2 of surface Hf bonded to 6 O, and to O and C of the species; its sort is unchecked against measurements", "r²SCAN": 0.34, "HSE06": 0.37, "PBEsol": 0.32}], "agreement": {"margin": 0.1, "all methods": {"on_each_member's_sign": {"agree": 6, "disagree": 0, "too_close_to_tell": 1}, "on_each_pair's_order": {"agree": 16, "disagree": 0, "too_close_to_tell": 5}}, "PBEsol against r²SCAN": {"on_each_member's_sign": {"agree": 6, "disagree": 0, "too_close_to_tell": 1}, "on_each_pair's_order": {"agree": 16, "disagree": 0, "too_close_to_tell": 5}, "mean_difference": -0.0129, "mean_absolute_difference_as_percent_of_the_mean_size": 12.6, "mean_absolute_difference_in_changes_between_members_as_percent_of_their_mean_size": 12.5}, "RPBE against r²SCAN": {"on_each_member's_sign": {"agree": 5, "disagree": 0, "too_close_to_tell": 1}, "on_each_pair's_order": {"agree": 12, "disagree": 0, "too_close_to_tell": 3}, "mean_difference": -0.015, "mean_absolute_difference_as_percent_of_the_mean_size": 10.1, "mean_absolute_difference_in_changes_between_members_as_percent_of_their_mean_size": 9.6}}}]}